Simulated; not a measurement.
{"formula": "CaMnNb2N4", "space_group": "Cmcm", "property": "magnetic moments under pressure", "method": {"name": "r²SCAN, from cells of slightly less and more volume with the shape and atoms relaxed, at 0 K", "program": "dft", "known_error": "In our tests of r²SCAN on three strongly magnetic metals, the net moment's fall with pressure was within 12% of the measured one in two of them, but three times too small in YFe₂, and in 29 crystals whose d ln m/d ln V was 1 or more, another meta-GGA found no magnetic order in half, and typically differed by a factor of two in the rest."}, "notes": ["The remaining notes are on the crystal's structure and ground state.", "A non-collinear magnetic order, of which none was calculated, may be lower.", "r²SCAN can give a metal moments that are too large, or that the real one lacks, and can choose the wrong order."], "caution": "The crystal's structure or ground state is in some doubt; see the notes after the results.", "structure": {"cell": {"a": 3.135, "b": 10.744, "c": 10.925}, "sites": [["Ca", "4c", 0, 0.1019, 0.25], ["Mn", "4c", 0, 0.8341, 0.25], ["Nb", "8f", 0, 0.3696, 0.0458], ["N", "4a", 0, 0, 0], ["N", "4c", 0, 0.4377, 0.25], ["N", "8f", 0, 0.2722, 0.6109]], "relaxed_in": "r²SCAN", "starting_structure": "a calculated one from the Alexandria database"}, "values": {"log_moment_slope_with_log_volume": 1.6, "hydrostatic_bulk_modulus_GPa": 196}, "ground_state": {"method": "r²SCAN", "program": "dft", "energy_above_hull_meV_per_atom": 59, "magnetic_order": "antiferromagnetic"}, "notes_on_the_results": {"notes": ["With 2% less and more volume (steps of 0.02 in ln V), and the shape and atoms relaxed, in the same magnetic order, the pressure changes by +4.12 and −3.73 GPa, which is a bulk modulus of 196 GPa. Each 1% of volume changes a by 0.35%, b by 0.27% and c by 0.38%.", "The integral of the spin density's size, which is 0.46 μB per atom, changes by −3.23% when squeezed and by +3.18% when stretched, so d ln m/d ln V is 1.60.", "The remaining notes are on the crystal's structure and ground state.", "In its magnetic order, a distortion strains the crystal by up to 0.3% and shifts atoms by up to 0.06 Å, which is averaged out in the structure that is given.", "The ground state's bands, in r²SCAN, touch or overlap only slightly, and that functional can close a real gap."]}, "run_times": {"this_property": ["r²SCAN relaxation in a fixed cell, 7 runs (32 atoms, 240 k-points, spin-polarised): from 2.0 min (2 steps) to 4.3 min (6 steps) on 16 vCPUs (Intel Xeon), summing to 23 min."]}}